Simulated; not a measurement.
{"material": "amorphous Co₄₅B₃₅Fe₂₀", "nominal_atomic_percent": {"B": 35.0, "Co": 45.0, "Fe": 20.0}, "how_its_cells_were_made": "The learned potential PET-OMat-S 1.0 cooled 4 melts of about 100 atoms (starting temperature 2500 to 2800 K) at 70 to 77 K/ps, with its pressure corrected to DFT's, to 45% of their starting temperature, and then to 300 K in a few ps. VASP, in r²SCAN at one k-point, with collinear spin from a ferromagnetic start, then relaxed each glass's atoms and volume at 0 K. So fast a quench leaves more disorder than a real glass has, and the composition may really crystallise or unmix.", "cell": "Number 2 of 4. One cell's values scatter about the glass's.", "atoms_in_the_cell": {"B": 35, "Co": 45, "Fe": 20}, "structure": {"method": "A learned potential's quench, relaxed in r²SCAN by VASP.", "cubic_cell_side_angstrom": 9.699, "positions_angstrom": {"B": [[9.48, 2.86, 9.06], [2.19, 4.84, 7.69], [9.43, 3.24, 5.55], [6.76, 6.95, 6.28], [1.71, 7.66, 3.16], [7.75, 1.59, 8.94], [5.25, 8.55, 0.29], [1.29, 1.54, 1.86], [9.29, 4.09, 1.63], [4.85, 0.78, 3.48], [5.9, 8.17, 5.04], [0.33, 5.26, 8.11], [2.27, 6.1, 0.67], [2.85, 2.31, 6.26], [4.0, 2.22, 0.22], [7.46, 3.4, 8.65], [7.79, 3.63, 2.73], [5.78, 2.54, 5.39], [5.31, 2.98, 1.16], [7.29, 4.84, 3.85], [1.64, 4.87, 4.15], [2.04, 8.48, 4.59], [7.57, 6.39, 0.0], [2.78, 6.14, 6.64], [4.46, 5.74, 4.22], [1.44, 0.15, 0.86], [5.03, 3.48, 6.8], [4.14, 8.32, 1.66], [4.12, 1.2, 8.55], [0.02, 8.75, 0.74], [8.1, 0.08, 6.26], [8.36, 6.48, 3.73], [1.95, 1.69, 3.44], [7.32, 0.76, 0.7], [7.36, 7.68, 2.72]], "Co": [[1.92, 0.66, 5.26], [9.27, 1.01, 0.54], [5.84, 6.94, 1.45], [5.99, 0.3, 8.88], [1.47, 3.02, 4.79], [3.98, 6.95, 0.0], [8.62, 4.68, 9.51], [3.12, 9.53, 3.02], [3.41, 4.24, 3.46], [7.9, 5.63, 1.95], [9.31, 7.73, 2.4], [7.94, 8.37, 4.72], [6.41, 0.68, 4.87], [2.36, 8.07, 6.49], [6.12, 4.92, 0.14], [4.16, 9.2, 5.24], [3.45, 0.06, 0.33], [1.09, 8.99, 8.7], [8.69, 3.94, 7.2], [1.48, 3.49, 2.22], [3.37, 3.11, 8.1], [0.17, 8.83, 6.32], [6.54, 4.98, 7.44], [7.67, 3.02, 4.78], [5.67, 4.45, 5.14], [3.84, 2.11, 4.55], [9.38, 4.56, 3.76], [7.39, 2.79, 0.96], [2.68, 6.48, 4.6], [0.33, 7.09, 4.64], [5.62, 8.7, 3.13], [3.55, 2.15, 2.13], [5.96, 2.46, 3.15], [5.62, 2.76, 8.75], [6.29, 6.55, 3.99], [8.55, 6.67, 7.68], [8.3, 9.12, 8.33], [9.23, 1.13, 5.01], [1.98, 8.01, 1.26], [1.38, 4.44, 9.59], [3.29, 4.35, 5.9], [2.39, 0.79, 7.56], [3.62, 6.45, 2.36], [4.77, 1.37, 6.74], [9.28, 2.25, 2.89]], "Fe": [[0.85, 5.35, 6.07], [6.34, 8.95, 6.8], [6.15, 7.24, 8.47], [4.71, 6.77, 6.1], [8.06, 5.6, 5.59], [1.79, 2.06, 9.65], [4.07, 8.64, 7.91], [1.91, 6.76, 8.42], [0.01, 6.77, 0.16], [5.57, 4.68, 2.48], [1.17, 3.13, 7.26], [7.55, 8.39, 0.75], [9.55, 1.25, 7.58], [4.28, 5.34, 8.07], [3.58, 4.38, 0.86], [0.67, 9.65, 3.07], [1.14, 5.82, 2.33], [5.48, 0.76, 1.51], [7.78, 0.37, 2.77], [7.2, 1.85, 6.98]]}}, "density": {"method": "The volume that VASP's r²SCAN gave after the learned potential's quench.", "known_error": "Against 31 measured amorphous metals it was 3% high on average, and its root-mean-square error in a change was 9%.", "g_per_cm3": 7.55}}